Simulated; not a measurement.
{"formula": "LaBN2", "space_group": "P-1", "property": "lattice thermal conductivity", "of": {"temperature_K": 300}, "method": {"name": "the phonons' Boltzmann equation with three-phonon, four-phonon and isotope scattering, and wave-like tunnelling between branches, on forces from r²SCAN", "program": "The DFT code, phono3py 4.13 and FourPhonon 1.3, with our own scripts for the force constants", "known_error": "In our test of r²SCAN near 300 K on 44 crystals that are bonded in three dimensions, it lay typically 13% above single crystals' measured values and 50% above polycrystals', and one in ten was off by a factor of 2."}, "notes": ["The conductivity is a mean over directions, for the perfect lattice as it is at 0 K, whether or not that survives to this temperature.", "The force constants were fitted to the forces in 142 randomly displaced supercells, with Born charges found by perturbation theory with r²SCAN.", "The strongest bonds set the cubic forces' share, which says little of a loosely held atom.", "The carriers' medians are weighted by the heat that each mode carries, and that of the free path needn't be the product of the other two. These medians follow whichever modes still carry the heat, so more scattering can raise them.", "Branches are counted from the lowest at each wavevector.", "The phonons' mesh has 245 wavevectors, and a listed mode's share of the heat is that of all its equivalent wavevectors together. The modes nearest Γ also stand for the longer waves that the mesh misses, so their shares, and those of the lowest frequencies, depend on the mesh.", "Tunnelling between branches is in the conductivity, and is left out of the shares of the heat and of the medians.", "The grains' walls are taken to scatter every phonon. The values by axis within one grain have the bulk crystal's tunnelling.", "An element's sites are numbered in the order in which the structure lists them.", "Wavevectors q are in the reciprocal axes of the conventional cell.", "The remaining notes are on the crystal's structure and ground state.", "The gap in r²SCAN is typically 20 to 30% too narrow, by our tests."], "values": {"conductivity_W_per_m_K": 4.0, "conductivity_by_axis_W_per_m_K": {"a": 3.8, "b": 3.3, "c": 4.3}, "principal_conductivities_W_per_m_K": [3.1, 4.2, 4.7], "isotopically_pure_conductivity_W_per_m_K": 4.0, "conductivity_in_100_nm_grains_W_per_m_K": 2.7, "conductivity_by_axis_within_one_100_nm_grain_W_per_m_K": {"a": 2.5, "b": 2.3, "c": 3.0}, "frequency_below_which_heat_is_carried_in_100_nm_grains_cm-1": {"50%": 73, "90%": 238}, "percent_of_heat_by_the_lowest_three_branches_in_100_nm_grains": 56, "lattice_thermal_diffusivity_mm2_per_s": 1.9, "isochoric_heat_capacity_MJ_per_m3_K": 2.06, "heat_carriers": {"median_free_path_nm": 36, "median_speed_km_per_s": 2.7, "median_lifetime_ps": 11, "percent_of_heat_capacity_that_carries_half_the_heat": 0.68}, "frequency_below_which_heat_is_carried_cm-1": {"50%": 55, "90%": 169}, "percent_of_heat_by_frequency_cm-1": {"0 to 50": 41, "50 to 100": 35, "100 to 150": 11, "150 to 200": 5, "200 to 250": 2, "250 to 300": 2, "over 300": 4}, "percent_of_heat_by_branch": {"1": 22, "2": 26, "3": 21, "4": 6, "5": 1, "6": 1, "7 to 72": 23}, "modes_that_carry_the_most_heat": [{"branch": 3, "at": "q = (1/7, 0, 0)", "equivalent_wavevectors": 2, "frequency_cm-1": 52, "speed_km_per_s": 6.1, "lifetime_ps": 22, "percent_of_heat": 4.2}, {"branch": 3, "at": "q = (1/7, −1/7, 0)", "equivalent_wavevectors": 2, "frequency_cm-1": 42, "speed_km_per_s": 4.8, "lifetime_ps": 27, "percent_of_heat": 3.1}, {"branch": 1, "at": "q = (0, 0, 1/5)", "equivalent_wavevectors": 2, "frequency_cm-1": 27, "speed_km_per_s": 3.0, "lifetime_ps": 52, "percent_of_heat": 2.8}, {"branch": 1, "at": "q = (0, 1/7, 0)", "equivalent_wavevectors": 2, "frequency_cm-1": 24, "speed_km_per_s": 2.8, "lifetime_ps": 70, "percent_of_heat": 2.7}, {"branch": 3, "at": "q = (0, 1/7, 0)", "equivalent_wavevectors": 2, "frequency_cm-1": 45, "speed_km_per_s": 5.3, "lifetime_ps": 19, "percent_of_heat": 2.6}, {"branch": 2, "at": "q = (1/7, −1/7, 0)", "equivalent_wavevectors": 2, "frequency_cm-1": 25, "speed_km_per_s": 3.0, "lifetime_ps": 57, "percent_of_heat": 2.5}, {"branch": 2, "at": "q = (0, 0, 1/5)", "equivalent_wavevectors": 2, "frequency_cm-1": 34, "speed_km_per_s": 3.7, "lifetime_ps": 31, "percent_of_heat": 2.5}, {"branch": 1, "at": "q = (0, 1/7, −1/5)", "equivalent_wavevectors": 2, "frequency_cm-1": 30, "speed_km_per_s": 3.0, "lifetime_ps": 43, "percent_of_heat": 2.1}], "heat_capacity_weighted_anharmonic_linewidth_percent_of_frequency": 1.3, "cubic_forces_at_classical_thermal_displacements_percent_of_harmonic": 12, "four_phonon_percent_of_heat_carrying_phonons_scattering": 5, "tunnelling_percent_of_conductivity": 6}, "structure": {"cell": {"a": 6.613, "b": 6.929, "c": 7.817, "alpha": 105.95, "beta": 90.6, "gamma": 115.89}, "sites": [["La", "2i", 0.0332, 0.2826, 0.0782], ["La", "2i", 0.0394, 0.2852, 0.5627], ["La", "2i", 0.4436, 0.1629, 0.7979], ["B", "2i", 0.2342, 0.0809, 0.2744], ["B", "2i", 0.3984, 0.7095, 0.8269], ["B", "2i", 0.3987, 0.7215, 0.5143], ["N", "2i", 0.0125, 0.0169, 0.7516], ["N", "2i", 0.2625, 0.5909, 0.3402], ["N", "2i", 0.2665, 0.5548, 0.9212], ["N", "2i", 0.2723, 0.7149, 0.6709], ["N", "2i", 0.3535, 0.1401, 0.4559], ["N", "2i", 0.356, 0.1314, 0.1218]], "relaxed_in": "r²SCAN", "starting_structure": "a measured one from the Crystallography Open Database"}, "ground_state": {"method": "r²SCAN", "program": "dft", "energy_above_hull_meV_per_atom": 0, "magnetic_order": "none"}, "notes_on_the_results": {"notes": ["The direction of the lowest principal value lies 26° from b.", "The conductivity would be 5% higher without four-phonon scattering, and unchanged in the relaxation-time approximation.", "Our own correction for the longest sound waves, which phono3py's mesh samples poorly, gives 17% of the conductivity.", "Tunnelling isn't calculated again for the mean values without four-phonon scattering, with one isotope of each element and in grains, but is held at 0.25 W/(m K).", "By the fitted force constants, the lowest optical mode at Γ is 72 cm⁻¹, with 97% of its kinetic energy on La (78% on La3 and 15% on La1); and the lowest mode of the waves that double the cell, at q = (0, 1/2, 0), is 50 cm⁻¹, with 87% of its kinetic energy on La (64% on La3 and 12% on La2).", "A separate calculation of its harmonic spectrum, by frozen waves, found no imaginary mode at its own wavevectors.", "The remaining notes are on the crystal's structure and ground state.", "An estimate puts this formula's other structure higher. It rests on a stored DFT result in the DFT code's r²SCAN+rVV10, shifted by a fit to the scale of the DFT code's r²SCAN. Only the shift depends on a structure that a learned potential relaxed."]}, "run_times": {"this_property": ["Drawing of randomly displaced supercells: 5 s on 4 vCPUs (AMD EPYC).", "r²SCAN single point, 138 runs: from 7 s (72 atoms, 4 k-points) to 38 s (120 atoms, 2×2×2 k-mesh) on 16 vCPUs (AMD EPYC), summing to 37 min.", "r²SCAN single point, 8 runs (2 k-points): from 17 s (72 atoms) to 29 s (96 atoms) on 4 vCPUs (AMD EPYC), summing to 3.3 min.", "r²SCAN DFPT permittivity and Born charges with their ground state (24 atoms, 48 k-points, further k-points of its own for the field's response): 24 s on 16 vCPUs (AMD EPYC).", "phono3py and FourPhonon, phonon Boltzmann transport with three-phonon scattering and randomly sampled four-phonon processes, after a fit of force constants to given forces (24 atoms, 245 three-phonon q-points): 18 min on 16 vCPUs (Intel Xeon).", "Together these used 15 vCPU-hours."]}}